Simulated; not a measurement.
{"material": "HfO2 with Y on 6.25% of the cation sites and Nb on 6.25% of the cation sites, stress-free", "wanted": "its permittivity, stiffness and piezoelectric constants", "series": ["Fluorite oxides with 2 Y on cation sites and 2 Nb on cation sites, in a cell of 32 formula units, stress-free: the host changes", "HfO2 with 2 X on cation sites and 2 Nb on cation sites, in a cell of 32 formula units, stress-free: the element X changes", "HfO2 with n Y on cation sites and n Nb on cation sites, in a cell of 32 formula units, stress-free: the number n changes", "HfO2 with 2 Y on cation sites and 2 X on cation sites, in a cell of 32 formula units, stress-free: the element X changes"], "method": "Plane-wave PAW DFT in our DFT code, at 0 K, in a neutral periodic cell of 32 formula units, Hf28Y2Nb2O64, with a smooth cutoff centred at 570 eV (510 in HSE06). Structures were searched with the learned potential PET-MAD, and relaxed on the forces of r²SCAN+rVV10. The cations are in one fixed quasi-random arrangement. The search for the tetragonal phase leans against forms in which Hf and Zr lose their eighth bond, so such a form can lie lower. The cell's edges are relaxed and its angles held, but for the monoclinic one. Values in r²SCAN, PBEsol, LDA and HSE06 are each relaxed again in that functional, on its own lattice. Gaps are between the last filled and the first empty level on four k-points that include Γ, after a search for lower electronic states. Optical permittivities and Born charges are by perturbation theory, on k-points that our DFT code refines. The ions' harmonic response, the stiffness and the Berry phases are by finite differences on the k-point (¼, ¼, ¼), and in HSE06 on those four points.", "definitions": "Permittivities are relative and at fixed strain, stiffnesses are at fixed field, and piezoelectric constants are the proper ones. All are those of one domain, with no part from moving walls, hopping defects or a change of phase. Axes 1, 2 and 3 are x, y and z, which lie along or near each cell's a, b and c. In the polar phase a is the long axis, and c points along the polarisation as counted from the fluorite structure. The tetragonal phase has a cell like the fluorite's, and its fourfold axis is that of its largest shift, which is usually a. d33f is along c, with the plane across it clamped. A mean is a third of the trace. The effective polar frequency is that at which one vibration with all the Born charges' strength would give the ions' part of the permittivity. The shifts are means along axis 3, for a field or a strain along it, and linearity is tested only there. Coordinations are Hoppe's effective ones.", "known_errors": ["Mean errors of r²SCAN+rVV10 against measurements at room temperature, with marks that were set beforehand: monoclinic and polar fluorites' static permittivity, 17% on 4 values (mark 25%); bulk yttria-stabilised zirconia's static permittivity, 21% on 4 values (mark 20%) and 44% on 1 change with doping, which misses; doped tetragonal and cubic films' static permittivity, 41% on 6 values (mark 25%), which misses; yttria-stabilised zirconia's optical permittivity, 9% on 1 value (mark 10%).", "For HfO2 and its alloys alone, the sizes were off by these amounts: static permittivity −31 to +145% (8 values).", "For ZrO2 and its alloys alone, the sizes were off by these amounts: static permittivity −11 to +27% (6 values); optical permittivity +9% (1 value).", "Laboratories differ by up to about half on these permittivities. Stiffnesses, piezoelectric constants, strained films and uncompensated vacancies weren't checked against measurements.", "Against denser k-meshes, in one or two doped cells, the semilocal permittivities, stiffnesses and e33 moved by 0.2% at most, and the shears' e by under 2%, but the one k-point splits tetragonal HfO2's two equal principal values by up to 6%.", "In 16 polar cells VASP, along our DFT code's patterns of shifts, differed on average by 2.9% in the ions' part of ε33, 3.7% in e33 and 0.6% in C33.", "In 3 doped hafnias, the standard deviation between two or three quasi-random arrangements was 0 to 2% in the monoclinic phase's mean static permittivity, 1 to 5% in the polar one's, 18 to 39% in the tetragonal one's and 7 to 43% in e33.", "In 5 doped zirconias, the standard deviation between two or three quasi-random arrangements was 0 to 1% in the monoclinic phase's mean static permittivity, 1 to 10% in the polar one's, 2 to 7% in the tetragonal one's and 3 to 32% in e33."], "doubts": ["Some of these results are doubtful; see the notes after them."], "phases": {"polar orthorhombic (Pca2₁)": {"mean_static_permittivity": {"r²SCAN+rVV10": 22.2, "r²SCAN": 23.0, "PBEsol": 23.5, "LDA": 22.2, "HSE06": 22.2}, "static_permittivity_11_22_33": {"r²SCAN+rVV10": [19.7, 24.2, 22.6], "r²SCAN": [20.2, 25.2, 23.5], "PBEsol": [21.0, 26.2, 23.5], "LDA": [19.9, 24.6, 21.9], "HSE06": [19.4, 24.2, 22.9]}, "mean_optical_permittivity": {"r²SCAN+rVV10": 4.81, "r²SCAN": 4.79, "PBEsol": 5.23, "LDA": 5.25, "HSE06": 4.48}, "e33_C_per_m2": {"r²SCAN+rVV10": -1.45, "r²SCAN": -1.34, "PBEsol": -1.38, "LDA": -1.51, "HSE06": -1.34}, "e31_C_per_m2": {"r²SCAN+rVV10": -1.72, "r²SCAN": -2.04, "PBEsol": -1.67, "LDA": -1.34, "HSE06": -2.1}, "e32_C_per_m2": {"r²SCAN+rVV10": -1.52, "r²SCAN": -1.55, "PBEsol": -1.46, "LDA": -1.39, "HSE06": -1.5}, "e15_C_per_m2": {"r²SCAN+rVV10": -0.24, "r²SCAN": -0.31, "PBEsol": -0.24, "LDA": -0.16, "HSE06": -0.33}, "e24_C_per_m2": {"r²SCAN+rVV10": 0.69, "r²SCAN": 0.69, "PBEsol": 0.73, "LDA": 0.76, "HSE06": 0.6}, "d33_pm_per_V": {"r²SCAN+rVV10": -2.2, "r²SCAN": -1.6, "PBEsol": -2.1, "LDA": -2.7, "HSE06": -1.6}, "d31_pm_per_V": {"r²SCAN+rVV10": -3.0, "r²SCAN": -4.5, "PBEsol": -3.1, "LDA": -1.6, "HSE06": -4.9}, "d32_pm_per_V": {"r²SCAN+rVV10": -1.9, "r²SCAN": -1.8, "PBEsol": -1.9, "LDA": -1.8, "HSE06": -1.6}, "d15_pm_per_V": {"r²SCAN+rVV10": -2.5, "r²SCAN": -3.5, "PBEsol": -2.7, "LDA": -1.7, "HSE06": -3.8}, "d24_pm_per_V": {"r²SCAN+rVV10": 7.3, "r²SCAN": 7.4, "PBEsol": 8.4, "LDA": 8.2, "HSE06": 6.3}, "d33f_pm_per_V": {"r²SCAN+rVV10": -3.73, "r²SCAN": -3.41, "PBEsol": -3.68, "LDA": -3.9, "HSE06": -3.36}, "C11_C22_C33_GPa": {"r²SCAN+rVV10": [391, 406, 393], "r²SCAN": [363, 403, 396], "PBEsol": [374, 388, 377], "LDA": [415, 408, 390], "HSE06": [354, 410, 402]}, "C23_C13_C12_GPa": {"r²SCAN+rVV10": [131, 115, 151], "r²SCAN": [130, 105, 138], "PBEsol": [129, 114, 147], "LDA": [138, 132, 168], "HSE06": [130, 100, 134]}, "C44_C55_C66_GPa": {"r²SCAN+rVV10": [95, 94, 135], "r²SCAN": [92, 88, 129], "PBEsol": [87, 88, 128], "LDA": [93, 97, 139], "HSE06": [95, 86, 128]}, "Hill_bulk_and_shear_moduli_GPa": {"r²SCAN+rVV10": [220, 116], "r²SCAN": [211, 112], "PBEsol": [213, 109], "LDA": [232, 116], "HSE06": [209, 113]}, "gap_eV": {"r²SCAN+rVV10": 3.55, "r²SCAN": 3.55, "PBEsol": 3.13, "LDA": 3.16, "HSE06": 4.76}, "lattice_constants_A": {"r²SCAN+rVV10": [5.24, 5.03, 5.056], "r²SCAN": [5.257, 5.043, 5.072], "PBEsol": [5.236, 5.029, 5.053], "LDA": [5.189, 4.989, 5.009], "HSE06": [5.254, 5.044, 5.072]}, "what_explains_them_in_r²SCAN+rVV10": {"volume_per_cation_site_A3": 33.32, "density_g_per_cm3": 9.945, "by_element": {"Y": {"coordination": 6.8, "bond_A": 2.256, "bader_charge_e": 2.25, "mean_born_charge_e": 4.0, "shift_against_O_pm_per_MV_per_cm": 0.8, "shift_against_O_pm_per_percent_of_strain": -1.61}, "Hf": {"coordination": 6.7, "bond_A": 2.131, "bader_charge_e": 2.73, "mean_born_charge_e": 5.23, "shift_against_O_pm_per_MV_per_cm": 0.71, "shift_against_O_pm_per_percent_of_strain": -1.04}, "Nb": {"coordination": 6.5, "bond_A": 2.045, "bader_charge_e": 2.88, "mean_born_charge_e": 6.16, "shift_against_O_pm_per_MV_per_cm": 0.75, "shift_against_O_pm_per_percent_of_strain": -1.0}, "O": {"coordination": 3.4, "bond_A": 2.128, "bader_charge_e": -1.36, "mean_born_charge_e": -2.6}}, "largest_shear_stress_that_the_held_shape_leaves_GPa": 0.5, "anions'_mean_polar_shift_A": 0.285, "effective_polar_frequency_per_cm": 305, "ions'_part_of_the_permittivity_33": {"linear": 17.9, "between fields of ±1 MV/cm": 17.8}, "with_the_ions_clamped": {"e33_C_per_m2": 0.63, "C33_GPa": 448}, "ions'_part_of_e33_C_per_m2": {"linear": -2.08, "between strains of ±0.5%": -2.08}}}, "tetragonal (P4₂/nmc)": {"mean_static_permittivity": {"r²SCAN+rVV10": 50.1, "r²SCAN": 44.3, "PBEsol": 44.8, "LDA": 44.9, "HSE06": 41.8}, "static_permittivity's_principal_values": {"r²SCAN+rVV10": [20.3, 57.6, 72.2], "r²SCAN": [20.2, 49.2, 63.5], "PBEsol": [22.1, 54.1, 58.2], "LDA": [21.5, 48.3, 64.9], "HSE06": [21.1, 43.8, 60.5]}, "mean_optical_permittivity": {"r²SCAN+rVV10": 4.79, "r²SCAN": 4.76, "PBEsol": 5.21, "LDA": 5.28, "HSE06": 4.47}, "gap_eV": {"r²SCAN+rVV10": 3.76, "r²SCAN": 3.76, "PBEsol": 3.39, "LDA": 3.19, "HSE06": 5.04}, "lattice_constants_A": {"r²SCAN+rVV10": [5.185, 5.077, 5.065], "r²SCAN": [5.21, 5.091, 5.08], "PBEsol": [5.174, 5.077, 5.065], "LDA": [5.097, 5.033, 5.011], "HSE06": [5.198, 5.092, 5.079]}, "share_of_Hf_and_Zr_with_eight_bonds_of_those_that_vacancies_allow": {"r²SCAN+rVV10": 0.71, "r²SCAN": 0.57, "PBEsol": 0.68, "LDA": 1.0, "HSE06": 0.64}, "no_value": {"r²SCAN+rVV10": "It's unstable against some strain, so nothing that rests on its stiffness is given."}, "what_explains_them_in_r²SCAN+rVV10": {"volume_per_cation_site_A3": 33.33, "density_g_per_cm3": 9.942, "by_element": {"Y": {"coordination": 7.6, "bond_A": 2.304, "bader_charge_e": 2.26, "mean_born_charge_e": 4.0, "shift_against_O_pm_per_MV_per_cm": 2.73}, "Hf": {"coordination": 6.6, "bond_A": 2.135, "bader_charge_e": 2.74, "mean_born_charge_e": 5.28, "shift_against_O_pm_per_MV_per_cm": 2.5}, "Nb": {"coordination": 4.5, "bond_A": 1.927, "bader_charge_e": 2.84, "mean_born_charge_e": 6.0, "shift_against_O_pm_per_MV_per_cm": 2.19}, "O": {"coordination": 3.2, "bond_A": 2.127, "bader_charge_e": -1.36, "mean_born_charge_e": -2.62}}, "largest_shear_stress_that_the_held_shape_leaves_GPa": 0.5, "anions'_mean_tetragonal_shift_along_a_b_c_A": [0.27, 0.08, 0.03], "effective_polar_frequency_per_cm": 188, "ions'_part_of_the_permittivity_33": {"linear": 63.8, "between fields of ±1 MV/cm": 59.7}}}, "monoclinic (P2₁/c)": {"mean_static_permittivity": {"r²SCAN+rVV10": 18.3, "r²SCAN": 18.7, "PBEsol": 19.3, "LDA": 18.3, "HSE06": 18.1}, "static_permittivity's_principal_values": {"r²SCAN+rVV10": [14.8, 19.3, 20.9], "r²SCAN": [15.2, 19.6, 21.4], "PBEsol": [15.6, 20.1, 22.1], "LDA": [14.8, 19.1, 21.1], "HSE06": [14.9, 18.7, 20.5]}, "mean_optical_permittivity": {"r²SCAN+rVV10": 4.67, "r²SCAN": 4.63, "PBEsol": 5.05, "LDA": 5.08, "HSE06": 4.33}, "Hill_bulk_and_shear_moduli_GPa": {"r²SCAN+rVV10": [181, 99]}, "gap_eV": {"r²SCAN+rVV10": 3.47, "r²SCAN": 3.44, "PBEsol": 3.03, "LDA": 3.08, "HSE06": 4.62}, "lattice_constants_A": {"r²SCAN+rVV10": [5.266, 5.1, 5.196], "r²SCAN": [5.304, 5.124, 5.192], "PBEsol": [5.279, 5.108, 5.185], "LDA": [5.218, 5.057, 5.153], "HSE06": [5.312, 5.135, 5.181]}, "what_explains_them_in_r²SCAN+rVV10": {"angles_deg": [90.0, 90.0, 99.2], "volume_per_cation_site_A3": 34.44, "density_g_per_cm3": 9.621, "by_element": {"Y": {"coordination": 6.7, "bond_A": 2.246, "bader_charge_e": 2.24, "mean_born_charge_e": 3.96, "shift_against_O_pm_per_MV_per_cm": 0.46}, "Hf": {"coordination": 6.7, "bond_A": 2.127, "bader_charge_e": 2.72, "mean_born_charge_e": 5.16, "shift_against_O_pm_per_MV_per_cm": 0.52}, "Nb": {"coordination": 6.5, "bond_A": 2.043, "bader_charge_e": 2.88, "mean_born_charge_e": 6.18, "shift_against_O_pm_per_MV_per_cm": 0.64}, "O": {"coordination": 3.4, "bond_A": 2.126, "bader_charge_e": -1.35, "mean_born_charge_e": -2.58}}, "largest_shear_stress_that_the_held_shape_leaves_GPa": 0.7, "effective_polar_frequency_per_cm": 339, "ions'_part_of_the_permittivity_33": {"linear": 14.4, "between fields of ±1 MV/cm": 14.5}}}}, "changes": {"from": "HfO2, stress-free", "the polar phase's mean static permittivity": {"r²SCAN+rVV10": 1.3, "r²SCAN": 1.4, "PBEsol": 1.2, "LDA": 1.1, "HSE06": 1.4, "methods_agree_on_the_sign": "yes"}, "the polar phase's e33, in C/m²": {"r²SCAN+rVV10": -0.05, "r²SCAN": -0.07, "PBEsol": -0.04, "LDA": -0.04, "HSE06": -0.04, "methods_agree_on_the_sign": "yes"}, "the polar phase's d33 with its plane clamped, in pm/V": {"r²SCAN+rVV10": -0.31, "r²SCAN": -0.31, "PBEsol": -0.26, "LDA": -0.26, "HSE06": -0.25, "methods_agree_on_the_sign": "yes"}, "the tetragonal phase's mean static permittivity": {"r²SCAN+rVV10": -29.5, "r²SCAN": -77.8, "PBEsol": -40.6, "LDA": -11.3, "HSE06": -39.5, "methods_agree_on_the_sign": "yes"}, "the monoclinic phase's mean static permittivity": {"r²SCAN+rVV10": 1.0, "r²SCAN": 1.1, "PBEsol": 1.1, "LDA": 0.8, "HSE06": 1.1, "methods_agree_on_the_sign": "yes"}}, "r²SCAN+rVV10_structure_of_the_polar_phase": {"cell_A": [[10.48, 0.0, 0.0], [0.0, 10.061, 0.0], [0.0, 0.0, 10.112]], "fractional_positions": {"Y": "0.9871 0.9930 0.9987; 0.4865 0.4958 0.4995", "Hf": "0.9830 0.9912 0.4997; 0.0160 0.7578 0.7484; 0.0147 0.7587 0.2503; 0.9849 0.4910 0.9999; 0.9839 0.4914 0.5002; 0.0171 0.2582 0.7469; 0.0183 0.2594 0.2506; 0.7661 0.9909 0.7512; 0.7666 0.9902 0.2500; 0.7359 0.7603 0.0033; 0.7329 0.7613 0.5025; 0.7667 0.4915 0.2479; 0.7315 0.2574 0.0018; 0.7355 0.2567 0.4983; 0.4831 0.9906 0.9993; 0.4848 0.9917 0.5029; 0.5140 0.7594 0.7492; 0.5163 0.7604 0.2490; 0.4837 0.4922 0.0004; 0.5147 0.2583 0.7500; 0.2651 0.9895 0.7500; 0.2636 0.9903 0.2478; 0.2333 0.7561 0.9979; 0.2321 0.7591 0.4986; 0.2662 0.4893 0.7500; 0.2666 0.4923 0.2500; 0.2329 0.2586 0.0011; 0.2350 0.2588 0.5006", "Nb": "0.7665 0.4907 0.7520; 0.5154 0.2582 0.2521", "O": "0.8638 0.8471 0.8699; 0.8813 0.8555 0.6242; 0.8673 0.8558 0.3762; 0.8746 0.8473 0.1298; 0.9313 0.5825 0.8122; 0.8121 0.5868 0.5769; 0.9316 0.5897 0.3205; 0.8149 0.5866 0.0670; 0.8596 0.3586 0.8715; 0.8841 0.3559 0.6249; 0.8654 0.3568 0.3749; 0.8840 0.3556 0.1236; 0.9280 0.0936 0.8068; 0.8135 0.0884 0.5652; 0.9319 0.0917 0.3197; 0.8079 0.0930 0.0747; 0.6172 0.8876 0.8757; 0.6317 0.9037 0.6259; 0.6171 0.8956 0.3757; 0.6310 0.8973 0.1247; 0.6876 0.6479 0.8160; 0.5691 0.6752 0.5742; 0.6808 0.6559 0.3247; 0.5682 0.6608 0.0682; 0.6179 0.3977 0.8728; 0.6449 0.3916 0.6310; 0.6166 0.3838 0.3661; 0.6310 0.3932 0.1248; 0.6778 0.1561 0.8264; 0.5644 0.1648 0.5676; 0.6783 0.1600 0.3155; 0.5593 0.1643 0.0761; 0.3672 0.8549 0.8754; 0.3828 0.8566 0.6261; 0.3668 0.8610 0.3748; 0.3850 0.8547 0.1238; 0.4348 0.5898 0.8190; 0.3086 0.5950 0.5759; 0.4287 0.5943 0.3071; 0.3148 0.5854 0.0646; 0.3685 0.3554 0.8778; 0.3771 0.3483 0.6291; 0.3680 0.3477 0.3684; 0.3875 0.3519 0.1278; 0.4331 0.0887 0.8182; 0.3158 0.0873 0.5659; 0.4384 0.0974 0.3140; 0.3147 0.0868 0.0668; 0.1231 0.8874 0.8684; 0.1315 0.8947 0.6229; 0.1147 0.8962 0.3738; 0.1390 0.8864 0.1287; 0.1785 0.6535 0.8212; 0.0609 0.6632 0.5661; 0.1816 0.6597 0.3201; 0.0623 0.6611 0.0672; 0.1147 0.3911 0.8755; 0.1318 0.3965 0.6247; 0.1181 0.3953 0.3762; 0.1345 0.4013 0.1250; 0.1816 0.1573 0.8219; 0.0668 0.1615 0.5679; 0.1848 0.1589 0.3202; 0.0707 0.1711 0.0765"}}, "notes_on_the_results": {"doubts": ["In r²SCAN+rVV10, r²SCAN, PBEsol and HSE06 the tetragonal cell has distorted with the cell's own period, and only 57 to 71% of the Hf and Zr that could have eight bonds keep them. That can halve its permittivity. The other methods are in a less distorted form.", "In r²SCAN+rVV10 the tetragonal cell would deform if it were wholly free, so its permittivity is only that of a held cell. The other methods weren't tested for that."]}, "run_times": ["one phase's search with PET-MAD, and its r²SCAN+rVV10 relaxations in our DFT code, 6 runs (96 atoms): 163 to 267 s each on 8 vCPUs (AMD EPYC).", "r²SCAN+rVV10 relaxations and responses to fields and strains, for 3 phases, in our DFT code (96 atoms): 4,601 s on 16 vCPUs (AMD EPYC).", "the phases relaxed again in r²SCAN, in our DFT code, with steps from PET-MAD (96 atoms): 197 s on 8 vCPUs (AMD EPYC).", "r²SCAN relaxations and responses to fields and strains, for 3 phases, in our DFT code (96 atoms): 2,192 s on 16 vCPUs (AMD EPYC).", "the phases relaxed again in PBEsol, in our DFT code, with steps from PET-MAD (96 atoms): 175 s on 8 vCPUs (AMD EPYC).", "PBEsol relaxations and responses to fields and strains, for 3 phases, in our DFT code (96 atoms): 1,580 s on 16 vCPUs (AMD EPYC).", "the phases relaxed again in LDA, in our DFT code, with steps from PET-MAD (96 atoms): 188 s on 8 vCPUs (AMD EPYC).", "LDA relaxations and responses to fields and strains, for 3 phases, in our DFT code (96 atoms): 1,468 s on 16 vCPUs (AMD EPYC).", "HSE06 relaxations and responses to fields and strains, for 3 phases, in our DFT code (96 atoms): 485 s on one H200."]}